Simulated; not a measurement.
{"formula": "PtIn6Si2O9", "space_group": "Fm-3m", "property": "band gap under pressure", "method": {"name": "r²SCAN, from cells of slightly less and more volume with the shape and atoms relaxed, at 0 K", "program": "dft", "known_error": "In our tests of r²SCAN on nine mostly stiff crystals without moments, the gap's dE/d ln V was on average 1.0 eV from the measured one and its dE/dP 7 meV per GPa, though a soft crystal's error per GPa can be many times that."}, "notes": ["The slopes leave out spin–orbit coupling, which can change them.", "The remaining notes are on the crystal's structure and ground state.", "The gap of an oxide of Zn, Cd, In or tetravalent Sn in r²SCAN is often half the real one."], "structure": {"cell": {"a": 9.959}, "sites": [["Pt", "4a", 0, 0, 0], ["In", "24e", 0.2607, 0, 0], ["Si", "8c", 0.25, 0.25, 0.25], ["O", "4b", 0.5, 0.5, 0.5], ["O", "32f", 0.3451, 0.3451, 0.3451]], "relaxed_in": "r²SCAN", "starting_structure": "a guess, made by putting other elements into another crystal's structure, and relaxing or resizing it with learned potentials"}, "values": {"gap_slope_with_pressure_meV_per_GPa": 40.7, "gap_slope_with_log_volume_eV": -6.02, "least_direct_gap_slope_with_log_volume_eV": -6.1, "hydrostatic_bulk_modulus_GPa": 148}, "ground_state": {"method": "r²SCAN", "program": "dft", "energy_above_hull_meV_per_atom": 0, "band_gap_eV": 2.21, "band_gap_with_spin_orbit_eV": 2.16, "magnetic_order": "none"}, "notes_on_the_results": {"notes": ["With 2% less and more volume (steps of 0.02 in ln V), and the shape and atoms relaxed, the pressure changes by +3.10 and −2.81 GPa, which is a bulk modulus of 148 GPa.", "The r²SCAN gap changes by +121 meV when squeezed and by −120 meV when stretched, so dE/d ln V is −6.02 eV and dE/dP is 40.7 meV per GPa.", "The least direct gap changes by +123 meV when squeezed and by −122 meV when stretched, so its dE/d ln V is −6.10 eV and its dE/dP is 41.3 meV per GPa."]}, "run_times": {"this_property": ["r²SCAN relaxation in a fixed cell, 3 runs (18 atoms, 6×6×6 k-mesh): from 9 s (1 step) to 12 s (3 steps) on 16 vCPUs (AMD EPYC), summing to 32 s.", "r²SCAN single point with band energies, 3 runs (18 atoms, 4×4×4 k-mesh): from 9 s (bands at 9 k-points) to 14 s (bands at 23 k-points) on 4 vCPUs (AMD EPYC), summing to 33 s.", "Together these used 11 vCPU-minutes."]}}